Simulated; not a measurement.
{"formula": "Cs2PtC2", "space_group": "P-3m1", "property": "band gap under pressure", "method": {"name": "r²SCAN, from cells of slightly less and more volume with the shape and atoms relaxed, at 0 K", "program": "dft", "known_error": "In our tests of r²SCAN on nine mostly stiff crystals without moments, the gap's dE/d ln V was on average 1.0 eV from the measured one and its dE/dP 7 meV per GPa, though a soft crystal's error per GPa can be many times that."}, "notes": ["The slopes leave out spin–orbit coupling, which can change them.", "The remaining notes are on the crystal's structure and ground state.", "In an intermetallic compound, boride, carbide or silicide of a transition metal, the gap in r²SCAN can be too wide as well as too narrow.", "With spin–orbit coupling a gap in r²SCAN is usually too narrow, so it needn't be nearer the real one than the gap without."], "caution": "Some of these results are doubtful; see the notes after them.", "values": {"gap_slope_with_pressure_meV_per_GPa": 4.3, "gap_slope_with_log_volume_eV": -0.12, "least_direct_gap_slope_with_log_volume_eV": -0.5, "hydrostatic_bulk_modulus_GPa": 26.9}, "structure": {"cell": {"a": 5.69, "c": 5.216}, "sites": [["Cs", "2d", "1/3", "2/3", 0.2757], ["Pt", "1a", 0, 0, 0], ["C", "2c", 0, 0, 0.3786]], "relaxed_in": "r²SCAN", "starting_structure": "a measured one from the Crystallography Open Database"}, "ground_state": {"method": "r²SCAN", "program": "dft", "energy_above_hull_meV_per_atom": 0, "band_gap_eV": 1.36, "band_gap_with_spin_orbit_eV": 0.95, "magnetic_order": "none"}, "notes_on_the_results": {"notes": ["With 2% less and more volume (steps of 0.02 in ln V), and the shape and atoms relaxed, the pressure changes by +0.56 and −0.51 GPa, which is a bulk modulus of 26.9 GPa. Each 1% of volume changes a by 0.47% and c by 0.07%.", "The r²SCAN gap changes by +2 meV when squeezed and by −2 meV when stretched, so dE/d ln V is −0.12 eV and dE/dP is 4.3 meV per GPa.", "The least direct gap changes by +10 meV when squeezed and by −10 meV when stretched, so its dE/d ln V is −0.50 eV and its dE/dP is 18.5 meV per GPa.", "A slope of under 1 eV in the volume is within the method's error, so even its sign is unsure."]}, "run_times": {"this_property": ["r²SCAN relaxation in a fixed cell, 5 runs (5 atoms, 336 k-points): from 8 s (1 step) to 12 s (3 steps) on 4 vCPUs (AMD EPYC), summing to 53 s.", "r²SCAN single point with band energies, 3 runs (5 atoms, 80 k-points, bands at 52 k-points): 9 to 10 s each on 4 vCPUs (AMD EPYC), summing to 29 s.", "Together these used 5.5 vCPU-minutes."]}}